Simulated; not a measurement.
{"formula": "K6NiBr8", "space_group": "Fm-3m", "property": "band gap", "method": {"name": "HSE06, without phonons or spin–orbit coupling", "program": "dft", "known_error": "In our tests on 44 magnetic insulators of 3d metals, HSE06 missed the measured gap, mostly an edge of absorption, by 0.7 eV on average, and was usually too wide."}, "notes": ["The least direct gap is taken within one spin.", "Excitations within a partly filled d shell can absorb light far below this gap.", "The remaining notes are on the crystal's structure and ground state.", "r²SCAN+U+rVV10 can choose the wrong magnetic order, or give one to a crystal that really has none."], "caution": "The crystal's structure or ground state is in some doubt; see the notes after the results.", "structure": {"cell": {"a": 12.852}, "sites": [["K", "24d", 0, 0.25, 0.25], ["Ni", "4a", 0, 0, 0], ["Br", "8c", 0.25, 0.25, 0.25], ["Br", "24e", 0.2046, 0, 0]], "relaxed_in": "r²SCAN+U+rVV10 (U = 2.4 eV on Ni)", "starting_structure": "a calculated one, made by putting other elements into a structure from the Materials Project or the Crystallography Open Database and relaxing it with the learned potential PET-OMat"}, "values": {"band_gap_eV": 3.94, "gap_type": "between opposite spins", "valence_top_at": "X", "conduction_bottom_at": "X", "least_direct_gap_eV": 4.18, "least_direct_gap_at": "X", "sizes_of_the_largest_moments_within_atomic_spheres_μB": {"Ni": 1.69}}, "ground_state": {"method": "r²SCAN+U+rVV10", "program": "dft", "energy_above_hull_meV_per_atom": 38, "band_gap_eV": 3.03, "magnetic_order": "ferromagnetic", "kind_of_order_is_decided_in_this_method": false}, "notes_on_the_results": {"notes": ["The valence top is in the majority spin, and the conduction bottom in the other.", "The remaining notes are on the crystal's structure and ground state.", "The magnetic order is undecided, since the lowest states are too close to rank with confidence. The spins lie 9.1 Å or more apart and hardly couple, so they would be paramagnetic at all but the lowest temperatures."]}, "run_times": {"this_property": ["HSE06 single point with band energies (15 atoms, 2×2×2 k-mesh, bands at 1 k-point, spin-polarised): 27 s on 16 vCPUs (Intel Xeon)."]}}